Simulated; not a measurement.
{"formula": "Cs3Nb2AsSe11", "space_group": "Cc", "property": "relaxed structure and ground state", "method": {"name": "PBE+D3", "program": "dft", "in_general": "The crystal is relaxed with density functional theory in a plane-wave PAW code, using PBE+D3, with spin. That is PBE, a GGA functional, with the D3(BJ) correction for dispersion forces. DFT starts from a learned potential's guess (PET-MAD or PET-OMat) where that lies near the starting structure, and from the starting structure too where the guess goes far. A few collinear magnetic orders are tried wherever a moment survives, and the relaxation keeps the starting symmetry unless such an order lowers it. All this is at 0 K, for perfectly ordered crystals, without zero-point energy, spin–orbit coupling or a Hubbard U."}, "structure": {"cell": {"a": 15.147, "b": 13.791, "c": 10.121, "beta": 97.73}, "sites": [["Cs", "4a", 0, 0.0703, 0], ["Cs", "4a", 0.1033, 0.4225, 0.7619], ["Cs", "4a", 0.2502, 0.0732, 0.6655], ["Nb", "4a", 0.1959, 0.234, 0.2738], ["Nb", "4a", 0.3761, 0.3041, 0.085], ["As", "4a", 0.4624, 0.1718, 0.8215], ["Se", "4a", 0.027, 0.1652, 0.6659], ["Se", "4a", 0.0841, 0.3131, 0.0888], ["Se", "4a", 0.1114, 0.3372, 0.4356], ["Se", "4a", 0.1289, 0.0877, 0.3298], ["Se", "4a", 0.2026, 0.2159, 0.0161], ["Se", "4a", 0.2903, 0.4655, 0.0302], ["Se", "4a", 0.2985, 0.4068, 0.2524], ["Se", "4a", 0.3215, 0.2604, 0.4753], ["Se", "4a", 0.364, 0.1738, 0.2876], ["Se", "4a", 0.3833, 0.1163, 0.0082], ["Se", "4a", 0.3944, 0.3287, 0.8307]], "relaxed_in": "PBE+D3", "starting_structure": "a measured one from the Crystallography Open Database", "before_relaxation": {"space_group": "Cc", "cell": {"a": 15.254, "b": 13.748, "c": 10.187, "beta": 98.37}, "sites": [["Cs", "4a", 0, 0.0683, 0], ["Cs", "4a", 0.1088, 0.4239, 0.7581], ["Cs", "4a", 0.2521, 0.0761, 0.6726], ["Nb", "4a", 0.1986, 0.2302, 0.2736], ["Nb", "4a", 0.3805, 0.2973, 0.0875], ["As", "4a", 0.4662, 0.1649, 0.8272], ["Se", "4a", 0.0277, 0.1669, 0.6697], ["Se", "4a", 0.0895, 0.3078, 0.084], ["Se", "4a", 0.1156, 0.336, 0.4323], ["Se", "4a", 0.1316, 0.0873, 0.3293], ["Se", "4a", 0.2045, 0.2109, 0.0186], ["Se", "4a", 0.2949, 0.4583, 0.0279], ["Se", "4a", 0.3017, 0.4036, 0.2461], ["Se", "4a", 0.3247, 0.2558, 0.4738], ["Se", "4a", 0.3655, 0.17, 0.2918], ["Se", "4a", 0.3957, 0.1104, 0.0126], ["Se", "4a", 0.3973, 0.3198, 0.8341]]}}, "values": {"volume_Å3_per_atom": 30.81, "density_g_per_cm3": 4.85, "formation_energy_eV_per_atom": -0.737, "band_gap_eV": 1.13, "least_direct_gap_eV": 1.25, "magnetic_order": "none"}, "measured": ["Measured at an unlisted temperature: a = 15.254 Å, b = 13.748 Å, c = 10.187 Å and β = 98.37° (Do and Kanatzidis, Journal of Alloys and Compounds 381, 41, 2004; COD 1536475). The relaxed volume is 0.9% smaller. In the measured cell, the relaxed fractional coordinates put every atom within 0.16 Å of its measured place."], "notes_on_the_results": {"notes": ["Relaxed Cs₃Nb₂AsSe₁₁: space group Cc, 34 atoms in the primitive cell, 30.81 Å³ per atom, 4.85 g/cm³", "Neighbours: Cs1 has 11 Se at 3.53 to 4.14 Å [1 more Se at 4.49 Å]. Cs2 has 11 Se at 3.52 to 4.21 Å and 1 As at 4.13 Å [1 more Se at 4.56 Å]. Cs3 has 10 Se at 3.45 to 4.36 Å and 1 As at 3.65 Å [2 more Se at 4.62 to 4.67 Å]. Nb1 has 7 Se at 2.36 to 2.87 Å [distorted NbSe₇ pentagonal bipyramid]. Nb2 has 7 Se at 2.36 to 2.90 Å [distorted NbSe₇ pentagonal bipyramid]. As has 3 Se (2 at 2.40 and 1 at 2.49 Å) and 2 Cs at 3.65 and 4.13 Å. Se1 and Se4 have 1 Nb at 2.36 Å and 4 Cs at 3.45 to 3.82 Å. Se2 has 1 Se at 2.43 Å, 1 Nb at 2.59 Å (Se–Se–Nb 63°) and 3 Cs (1 at 3.65, 1 at 3.68 and 1 at 4.04 Å). Se3 has 1 As at 2.40 Å, 1 Nb at 2.63 Å (As–Se–Nb 100°) and 2 Cs at 3.52 and 3.75 Å. Se5 has 1 Se at 2.43 Å, 2 Nb at 2.64 and 2.90 Å and 4 Cs at 3.65 to 4.29 Å. Se6 has 1 Se at 2.38 Å, 1 Nb at 2.60 Å (Se–Se–Nb 63°) and 3 Cs (1 at 3.54, 1 at 3.70 and 1 at 4.21 Å). Se7 and Se9 have 1 Se at 2.38 to 2.40 Å, 2 Nb at 2.61 to 2.87 Å and 2 Cs at 3.69 to 3.94 Å. Se8 has 1 Se at 2.40 Å, 1 Nb at 2.62 Å (Se–Se–Nb 64°) and 2 Cs at 3.48 and 3.55 Å. Se10 has 1 As at 2.49 Å, 1 Nb at 2.71 Å (As–Se–Nb 88°) and 3 Cs (1 at 3.78, 1 at 3.82 and 1 at 3.96 Å). Se11 has 1 As at 2.40 Å, 1 Nb at 2.65 Å (As–Se–Nb 91°) and 2 Cs at 3.98 and 4.14 Å. The shortest Nb–Nb distance is 3.67 Å.", "Formation energy: −0.737 eV per atom, from bcc Cs (space group Im-3m), bcc Nb (space group Im-3m), grey As (space group R-3m) and trigonal Se (space group P3_121).", "Magnetism: no moments survive from a start with parallel spins.", "Band gap (PBE+D3): 1.13 eV, indirect, from Γ to a point near k = (0.95, 0, −0.46). The least direct gap is 1.25 eV, at a point near k = (0.73, 0, 0.43). Here k is in the reciprocal axes of the conventional cell."]}, "run_times": {"this_calculation": ["The learned potential PET-MAD, first guess at the structure, which DFT may not use (34 atoms): 17 s on 4 vCPUs (AMD EPYC).", "PBE+D3 single point, 2 runs (34 atoms): 21 s (12 k-points, spin-polarised) and 26 s (48 k-points) on 16 vCPUs (AMD EPYC).", "PBE+D3 relaxation (34 atoms, 12 k-points, 9 steps): 41 s on 16 vCPUs (Intel Xeon).", "PBE+D3 single point with band energies, 3 runs (34 atoms, 12 k-points): from 41 s (bands at 32 k-points) to 60 s (bands at 15 k-points) on 16 vCPUs, summing to 2.5 min.", "s-dftd3, D3 dispersion energies at several volumes (34 atoms): 1 s on 4 vCPUs (AMD EPYC).", "Together these used 65 vCPU-minutes."]}}